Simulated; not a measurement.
{"formula": "SrGa2O4", "space_group": "P2_1", "property": "electric field gradients and quadrupole couplings", "method": {"name": "r²SCAN", "program": "dft", "known_error": "In our tests on 74 crystals, 83 quadrupole couplings of various elements lay typically 10% from the measured ones, and within 25% four times in five, though small ones can be far off."}, "notes": ["The gradients are for atoms at rest. Vzz is the tensor's principal value of largest size. A coupling is the size of eQVzz/h, for the isotope's tabulated quadrupole moment Q (Stone, IAEA, INDC(NDS)-0833, 2021). A site's number counts its element's sites in the structure's order.", "The remaining notes are on the crystal's structure and ground state.", "The gap in r²SCAN is typically 20 to 30% too narrow, by our tests."], "caution": "Some of these results are doubtful; see the notes after them.", "structure": {"cell": {"a": 5.316, "b": 8.984, "c": 8.496, "beta": 93.77}, "sites": [["Sr", "2a", 0.1964, 0, 0.0361], ["Sr", "2a", 0.2459, 0.008, 0.49], ["Ga", "2a", 0.1927, 0.6756, 0.3242], ["Ga", "2a", 0.2239, 0.6726, 0.7159], ["Ga", "2a", 0.2694, 0.3449, 0.2024], ["Ga", "2a", 0.2942, 0.333, 0.8094], ["O", "2a", 0.0627, 0.7931, 0.852], ["O", "2a", 0.0894, 0.4841, 0.7298], ["O", "2a", 0.0961, 0.7361, 0.5201], ["O", "2a", 0.1165, 0.1568, 0.7898], ["O", "2a", 0.3419, 0.4925, 0.3469], ["O", "2a", 0.3694, 0.4075, 0.0103], ["O", "2a", 0.3944, 0.8293, 0.2699], ["O", "2a", 0.4293, 0.1685, 0.2643]], "relaxed_in": "r²SCAN", "starting_structure": "a guess, made by putting other elements into another crystal's structure, and relaxing or resizing it with learned potentials"}, "values": {"sites": {"Sr1": {"Vzz_1e21_V_per_m2": -6.22, "asymmetry": 0.84, "isotope": "87Sr", "quadrupole_coupling_size_MHz": 45.8, "highest_NQR_line_MHz": 7.18}, "Sr2": {"Vzz_1e21_V_per_m2": -6.51, "asymmetry": 0.6, "isotope": "87Sr", "quadrupole_coupling_size_MHz": 48.0, "highest_NQR_line_MHz": 7.76}, "Ga1": {"Vzz_1e21_V_per_m2": 2.77, "asymmetry": 0.89, "Vzz_axis": "at 79° to its shortest bond (to O)", "isotope": "69Ga", "quadrupole_coupling_size_MHz": 11.4, "highest_NQR_line_MHz": 6.43}, "Ga2": {"Vzz_1e21_V_per_m2": -2.05, "asymmetry": 0.45, "Vzz_axis": "at 23° to its shortest bond (to O)", "isotope": "69Ga", "quadrupole_coupling_size_MHz": 8.49, "highest_NQR_line_MHz": 4.39}, "Ga3": {"Vzz_1e21_V_per_m2": -2.94, "asymmetry": 0.81, "Vzz_axis": "at 13° to its shortest bond (to O)", "isotope": "69Ga", "quadrupole_coupling_size_MHz": 12.2, "highest_NQR_line_MHz": 6.71}, "Ga4": {"Vzz_1e21_V_per_m2": 3.66, "asymmetry": 0.17, "Vzz_axis": "at 68° to its shortest bond (to O)", "isotope": "69Ga", "quadrupole_coupling_size_MHz": 15.1, "highest_NQR_line_MHz": 7.61}, "O1": {"Vzz_1e21_V_per_m2": 6.77, "asymmetry": 0.56, "isotope": "17O", "quadrupole_coupling_size_MHz": 4.19, "highest_NQR_line_MHz": 1.19}, "O2": {"Vzz_1e21_V_per_m2": 6.73, "asymmetry": 0.82, "isotope": "17O", "quadrupole_coupling_size_MHz": 4.16, "highest_NQR_line_MHz": 1.14}, "O3": {"Vzz_1e21_V_per_m2": 6.55, "asymmetry": 0.4, "isotope": "17O", "quadrupole_coupling_size_MHz": 4.05, "highest_NQR_line_MHz": 1.18}, "O4": {"Vzz_1e21_V_per_m2": 6.93, "asymmetry": 0.71, "isotope": "17O", "quadrupole_coupling_size_MHz": 4.29, "highest_NQR_line_MHz": 1.19}, "O5": {"Vzz_1e21_V_per_m2": 7.34, "asymmetry": 0.82, "isotope": "17O", "quadrupole_coupling_size_MHz": 4.55, "highest_NQR_line_MHz": 1.24}, "O6": {"Vzz_1e21_V_per_m2": 7.05, "asymmetry": 0.58, "isotope": "17O", "quadrupole_coupling_size_MHz": 4.36, "highest_NQR_line_MHz": 1.24}, "O7": {"Vzz_1e21_V_per_m2": 7.58, "asymmetry": 0.49, "isotope": "17O", "quadrupole_coupling_size_MHz": 4.69, "highest_NQR_line_MHz": 1.35}, "O8": {"Vzz_1e21_V_per_m2": 6.16, "asymmetry": 0.93, "isotope": "17O", "quadrupole_coupling_size_MHz": 3.82, "highest_NQR_line_MHz": 1.02}}}, "ground_state": {"method": "r²SCAN", "program": "dft", "energy_above_hull_meV_per_atom": 7, "magnetic_order": "none"}, "notes_on_the_results": {"notes": ["By Löwdin's projections, Ga1's p orbital along the axis of Vzz holds 0.42 electrons, and the two across it 0.44 each on average; Ga3's p orbital along the axis of Vzz holds 0.44 electrons, and the two across it 0.42 each on average; Ga4's p orbital along the axis of Vzz holds 0.41 electrons, and the two across it 0.43 each on average. These counts move charge from anions to cations, so they compare only between sites with like neighbours, and to about 0.03 electron. In our tests an imbalance of under 0.2 electron followed the gradient poorly.", "Where the asymmetry is near 1, Vzz's sign and axis say little.", "The remaining notes are on the crystal's structure and ground state.", "The crystal lies 7 meV per atom above another structure of this formula, one from the Materials Project in space group P2_1/c."]}, "run_times": {"this_property": ["r²SCAN single point with electric field gradients (28 atoms, 108 k-points): 19 s on 16 vCPUs (AMD EPYC).", "r²SCAN single point (28 atoms, 108 k-points): 34 s on 16 vCPUs (AMD EPYC).", "Together these used 14 vCPU-minutes."]}}